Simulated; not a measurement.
{"formula": "SiC", "crystal": "3C-SiC", "space_group": "F-43m", "property": "how much a point defect lowers the lattice thermal conductivity", "of": {"defect": "Cl on C's site", "site": "4c (0.25, 0.25, 0.25)", "charge": 3, "unpaired_electrons": 0, "guest's_distance_from_that_site_in_r²SCAN_Å": 0.0, "masses_amu": {"Cl": 35.4, "C": 12.0}, "1e20_per_cm3_as_percent_of_the_atoms": 0.1}, "series": ["Defects on C's site in 3C-SiC, at a charge of +3, as scatterers of heat", "Cl on C's site in 3C-SiC, at each charge, as a scatterer of heat", "Cl on C's site in different crystals, at a charge of +3, as a scatterer of heat"], "method": {"programs": "VASP 6.6.1 for the forces, phono3py 4.13 for three-phonon scattering and the Boltzmann equation, FourPhonon 1.3 for four-phonon scattering, and our own scripts for the sum over the three lowest branches, isotope scattering (by Tamura's formula), relaxations, force constants and T-matrix", "steps": ["The defect's spin and starting structure were taken from a separate search of ours in VASP, among several structures. By that search's energies in r²SCAN, set against HSE06's band edges, this is its stable charge for Fermi levels from 0 to 1.45 eV above the valence-band top, in a gap of 2.23 eV.", "It was relaxed in r²SCAN in supercells of 64 and 216 sites, and from r²SCAN's structure in HSE06 and in PBEsol in 64, each at that method's own lattice constants, in a uniform background charge. Since one k-point can distort a defect in the small supercell, r²SCAN relaxed it there with 4 symmetric ones, and the force that one alone then leaves was taken out of the other two methods' relaxations. Its distances and stretching constants are given for the large supercell in r²SCAN, and for the small one in the other two.", "In each of those, force constants were calculated for the guest and its first neighbours, and for any far-moved or spin-bearing atoms and their neighbours, by moves of ±0.02 Å, with symmetry used for equivalent atoms. HSE06 and PBEsol take the change from the small supercell to the large one from r²SCAN. Further out, to about 8 Å, the change in the force constants comes from the defect's strain and the pure crystal's third-order constants.", "Each phonon's rate of scattering is the T-matrix's, which holds to all orders for one defect in an endless crystal (after Mingo and others, 2010). It's averaged over the defect's orientations, multiplied by the concentration, and added to the phonon's other rates. A rate that is given for a frequency is a weighted mean over the phonons within about 12% of it, each scaled to it as the fourth power (or within about 20% and as the square, for the pure crystal's). So near a sharp resonance it can be far from the rate at that very frequency. Mass and bonds interfere, so their separate parts don't add up to the whole. A resonance here is a frequency at which one scattering channel's phase shift rises through an odd multiple of π/2, where that channel scatters as strongly as it can. It may be sharp or very broad, and is counted only if the shift goes on by at least 0.1π before it falls back. The shifts are found with the crystal's spectrum smoothed over about 0.2% of its highest frequency, so a resonance that needs a sharper feature of that spectrum, such as a flat band's edge, isn't counted. In 200 tests on coarser grids of frequencies and wavevectors, 96% gave the same result within 3%. In the others the lowest resonance moved by up to 60%, or was found on only one grid.", "The pure crystal was relaxed in each method, at 0 K and with no thermal expansion. HSE06's was relaxed in r²SCAN with the hybrid's change in the forces and stress added, as found in a supercell of 64 atoms.", "Its harmonic force constants come from moving each atom by ±0.02 Å, in r²SCAN in a supercell of 216 atoms. HSE06's and PBEsol's are those, plus the method's own difference from r²SCAN in 64 atoms. Each supercell has one k-point, away from Γ, and a cutoff of 420 eV. The dipoles' long-range part has VASP's Born charges in PBEsol, and the electronic permittivity in r²SCAN from our DFT code. It's multiplied by 1.02 in HSE06 and 0.92 in PBEsol, as fitted to their distant force constants.", "Its third- and fourth-order constants were fitted to the forces in small, randomly shaken supercells, in r²SCAN and in PBEsol. HSE06 has no fit of its own. It takes r²SCAN's, with the third order multiplied by 1.02, the ratio of the two methods' cubic forces in one shaken supercell.", "The conductivity is the lattice's alone, with three-phonon, four-phonon and natural isotope scattering, and is a mean over directions unless one is named. Relaxation times were summed over a mesh of 29,791 wavevectors, except in the three lowest branches, which our own script summed over 6,000 distinct ones that crowd towards Γ. There the three- and four-phonon rates are interpolated, with the three-phonon ones near Γ calculated on meshes two and four times as fine. For longer waves than were calculated, both are taken to fall as the square of the frequency. What the full solution of the Boltzmann equation adds to the relaxation times' result was taken from a mesh of 9,261 wavevectors, and the tunnelling between branches was added."], "known_error": "This method missed our pass mark against measurements at 300 K. For 11 impurities that give few free carriers, r²SCAN's added thermal resistivity is typically off by a factor of 1.6, either way, where the mark was 1.5. The worst three are off by 2.5 to 3, and the conductivity itself typically by 22%. Of 21 pairs of their samples that differ clearly, 15 are in the right order. A twelfth impurity gave no result. It's much worse for dopants that give free carriers. For five in Si, 3C-SiC and GaN, the measured added resistivity is typically four times r²SCAN's, and can be far more, probably because the carriers' own scattering is left out. So these values aren't those of a crystal with that many free carriers. The change in the force constants is cut off beyond the nearest atoms, in every method alike. Against r²SCAN's own forces for a frozen sound wave, on ten dopants, that put the bonds' part of the scattering off by about 10% in the middle of the acoustic band, and by a typical factor of 1.5 (2.7 at worst) at the lowest frequencies tested, either way. Against published calculations of 12 defects, r²SCAN's added resistivity is within 40% for nine. For three shallow dopants it's about two to four times smaller than theirs, which we haven't explained."}, "results": {"r²SCAN": {"mean_conductivity_at_300_K_without_free_carriers_W_per_m_K": {"pure": 477, "1e17 per cm³": 476, "1e18 per cm³": 465, "1e19 per cm³": 396, "1e20 per cm³": 235, "1e21 per cm³": 103}, "defects_per_cm3_that_lower_it_by": {"a tenth": 4.9e+18, "half": 9.6e+19}, "with_1e20_defects_per_cm3": {"fall_at_300_K_percent": 51, "added_thermal_resistivity_at_300_K_m_K_per_kW": 2.2, "conductivity_at_300_K_with_part_of_the_scattering_W_per_m_K": {"the change of mass alone": 342, "the change of the bonds alone": 271}, "other_conductivities_W_per_m_K": {"at 200 K": {"pure": 921, "with_defects": 376}, "at 400 K": {"pure": 317, "with_defects": 177}, "at 600 K": {"pure": 190, "with_defects": 122}, "with boundaries that limit free paths to 20 nm, at 300 K": {"pure": 37.9, "with_defects": 28.5}, "with boundaries that limit free paths to 100 nm, at 300 K": {"pure": 115, "with_defects": 60.9}, "with boundaries that limit free paths to 1000 nm, at 300 K": {"pure": 282, "with_defects": 115}}, "below_which_half_of_the_heat_is_carried_by_relaxation_times_at_300_K": {"frequency_THz": {"pure": 5.7}, "free_path_nm": {"pure": 470}}, "mean_scattering_rates_of_phonons_at_300_K_per_ns": {"2 THz": {"by_the_defects": 0.16, "by_their_mass_alone": 0.048, "by_their_bonds_alone": 0.11, "in_the_pure_crystal": 1.9}, "3 THz": {"by_the_defects": 0.96, "by_their_mass_alone": 0.27, "by_their_bonds_alone": 0.65, "in_the_pure_crystal": 9.2}, "4 THz": {"by_the_defects": 4.1, "by_their_mass_alone": 1.0, "by_their_bonds_alone": 2.5, "in_the_pure_crystal": 8.1}, "6 THz": {"by_the_defects": 90, "by_their_mass_alone": 8.7, "by_their_bonds_alone": 29, "in_the_pure_crystal": 25}, "8 THz": {"by_the_defects": 160, "by_their_mass_alone": 44, "by_their_bonds_alone": 150, "in_the_pure_crystal": 28}, "12 THz": {"by_the_defects": 96, "by_their_mass_alone": 22, "by_their_bonds_alone": 90, "in_the_pure_crystal": 100}}}, "lowest_resonance": {"frequency_THz": 7.1}, "the_guest's_neighbours": [{"to": "4 Si", "distance_Å": 2.29, "stretching_constant_eV_per_Å2": 2.5}], "C's_neighbours_in_the_pure_crystal": [{"to": "4 Si", "distance_Å": 1.89, "stretching_constant_eV_per_Å2": 10.0}], "principal_stiffnesses_against_moving_that_atom_alone_eV_per_Å2": {"Cl": [11.1, 11.1, 11.1], "C in the pure crystal": [25.4, 25.4, 25.4]}}, "HSE06": {"mean_conductivity_at_300_K_without_free_carriers_W_per_m_K": {"pure": 517, "1e17 per cm³": 516, "1e18 per cm³": 503, "1e19 per cm³": 423, "1e20 per cm³": 244, "1e21 per cm³": 104}, "defects_per_cm3_that_lower_it_by": {"a tenth": 4.5e+18, "half": 8.3e+19}, "with_1e20_defects_per_cm3": {"fall_at_300_K_percent": 53, "added_thermal_resistivity_at_300_K_m_K_per_kW": 2.2, "conductivity_at_300_K_with_part_of_the_scattering_W_per_m_K": {"the change of mass alone": 366, "the change of the bonds alone": 282}, "other_conductivities_W_per_m_K": {"at 200 K": {"pure": 986, "with_defects": 383}, "at 400 K": {"pure": 344, "with_defects": 184}, "at 600 K": {"pure": 207, "with_defects": 128}, "with boundaries that limit free paths to 20 nm, at 300 K": {"pure": 39.1, "with_defects": 29.3}, "with boundaries that limit free paths to 100 nm, at 300 K": {"pure": 121, "with_defects": 62.9}, "with boundaries that limit free paths to 1000 nm, at 300 K": {"pure": 305, "with_defects": 119}}, "below_which_half_of_the_heat_is_carried_by_relaxation_times_at_300_K": {"frequency_THz": {"pure": 5.8}, "free_path_nm": {"pure": 510}}, "mean_scattering_rates_of_phonons_at_300_K_per_ns": {"2 THz": {"by_the_defects": 0.17, "by_their_mass_alone": 0.048, "by_their_bonds_alone": 0.12, "in_the_pure_crystal": 1.9}, "3 THz": {"by_the_defects": 1.0, "by_their_mass_alone": 0.27, "by_their_bonds_alone": 0.68, "in_the_pure_crystal": 8.5}, "4 THz": {"by_the_defects": 4.4, "by_their_mass_alone": 1.0, "by_their_bonds_alone": 2.7, "in_the_pure_crystal": 7.4}, "6 THz": {"by_the_defects": 100, "by_their_mass_alone": 8.7, "by_their_bonds_alone": 32, "in_the_pure_crystal": 22}, "8 THz": {"by_the_defects": 160, "by_their_mass_alone": 44, "by_their_bonds_alone": 160, "in_the_pure_crystal": 28}, "12 THz": {"by_the_defects": 98, "by_their_mass_alone": 22, "by_their_bonds_alone": 91, "in_the_pure_crystal": 91}}}, "lowest_resonance": {"frequency_THz": 7.0}, "the_guest's_neighbours": [{"to": "4 Si"}], "C's_neighbours_in_the_pure_crystal": [{"to": "4 Si", "distance_Å": 1.88, "stretching_constant_eV_per_Å2": 10.5}], "principal_stiffnesses_against_moving_that_atom_alone_eV_per_Å2": {"Cl": [11.3, 11.3, 11.3], "C in the pure crystal": [26.1, 26.1, 26.1]}}, "PBEsol": {"mean_conductivity_at_300_K_without_free_carriers_W_per_m_K": {"pure": 463, "1e17 per cm³": 461, "1e18 per cm³": 451, "1e19 per cm³": 381, "1e20 per cm³": 218, "1e21 per cm³": 93.4}, "defects_per_cm3_that_lower_it_by": {"a tenth": 4.7e+18, "half": 8.3e+19}, "with_1e20_defects_per_cm3": {"fall_at_300_K_percent": 53, "added_thermal_resistivity_at_300_K_m_K_per_kW": 2.4, "conductivity_at_300_K_with_part_of_the_scattering_W_per_m_K": {"the change of mass alone": 332, "the change of the bonds alone": 255}, "other_conductivities_W_per_m_K": {"at 200 K": {"pure": 892, "with_defects": 345}, "at 400 K": {"pure": 306, "with_defects": 164}, "at 600 K": {"pure": 182, "with_defects": 114}, "with boundaries that limit free paths to 20 nm, at 300 K": {"pure": 37.5, "with_defects": 28.1}, "with boundaries that limit free paths to 100 nm, at 300 K": {"pure": 113, "with_defects": 59.7}, "with boundaries that limit free paths to 1000 nm, at 300 K": {"pure": 279, "with_defects": 111}}, "below_which_half_of_the_heat_is_carried_by_relaxation_times_at_300_K": {"frequency_THz": {"pure": 5.5}, "free_path_nm": {"pure": 510}}, "mean_scattering_rates_of_phonons_at_300_K_per_ns": {"2 THz": {"by_the_defects": 0.2, "by_their_mass_alone": 0.055, "by_their_bonds_alone": 0.14, "in_the_pure_crystal": 2.6}, "3 THz": {"by_the_defects": 1.2, "by_their_mass_alone": 0.32, "by_their_bonds_alone": 0.8, "in_the_pure_crystal": 8.7}, "4 THz": {"by_the_defects": 5.8, "by_their_mass_alone": 1.2, "by_their_bonds_alone": 3.3, "in_the_pure_crystal": 7.2}, "6 THz": {"by_the_defects": 180, "by_their_mass_alone": 12, "by_their_bonds_alone": 50, "in_the_pure_crystal": 25}, "8 THz": {"by_the_defects": 140, "by_their_mass_alone": 45, "by_their_bonds_alone": 140, "in_the_pure_crystal": 32}, "12 THz": {"by_the_defects": 85, "by_their_mass_alone": 20, "by_their_bonds_alone": 81, "in_the_pure_crystal": 100}}}, "lowest_resonance": {"frequency_THz": 6.5}, "the_guest's_neighbours": [{"to": "4 Si"}], "C's_neighbours_in_the_pure_crystal": [{"to": "4 Si", "distance_Å": 1.89, "stretching_constant_eV_per_Å2": 10.1}], "principal_stiffnesses_against_moving_that_atom_alone_eV_per_Å2": {"Cl": [10.3, 10.3, 10.3], "C in the pure crystal": [24.3, 24.3, 24.3]}}}, "structure": {"host": {"cell_in_Å": {"r²SCAN": {"a": 4.354}, "HSE06": {"a": 4.344}, "PBEsol": {"a": 4.358}}, "sites_in_r²SCAN": [["Si", "4a", 0.0, 0.0, 0.0], ["C", "4c", 0.25, 0.25, 0.25]], "starting_structure": "a measured one from the Crystallography Open Database"}, "the_guest's_place_in_r²SCAN_as_fractions_of_the_cell": [0.25, 0.25, 0.25], "nearby_atoms_in_r²SCAN_in_Å_from_the_guest_with_x_along_a_and_y_in_the_plane_of_a_and_b": [["Cl", 0.0, 0.0, 0.0], ["Si", 1.32, 1.32, -1.32], ["Si", -1.32, -1.32, -1.32], ["Si", 1.32, -1.32, 1.32], ["Si", -1.32, 1.32, 1.32], ["C", 2.2, 2.2, 0.01], ["C", -2.2, -2.2, 0.01], ["C", -2.2, 0.0, -2.2], ["C", -0.01, 2.2, -2.2], ["C", 2.2, 0.0, 2.2], ["C", -0.01, -2.2, 2.2], ["C", 2.2, -2.2, 0.0], ["C", 0.0, -2.2, -2.2], ["C", 2.2, -0.01, -2.2], ["C", -2.2, 2.2, 0.0], ["C", -2.2, -0.01, 2.2], ["C", 0.0, 2.2, 2.2]]}, "notes": {"on all the methods": ["These values are for this defect alone, spread at random, with no clusters or precipitates. The higher concentrations may be far more than the crystal can dissolve.", "A charged defect comes with free carriers or with other defects that balance its charge, and their own scattering is left out, as is any heat that carriers conduct. For a shallow dopant, the free carriers can scatter more than the dopant does.", "The charge's pull on the ions is included only within the supercell. In 16 tests in r²SCAN, carrying it on to 11 Å by Coulomb's law typically raised the added resistivity by about 10% (from −4 to +21%), so it's probably a little low here, unless other charges screen that pull. The rates at the lowest frequencies typically rose by half, and at most nearly threefold, while some others fell. In 56 more tests it moved the lowest resonance by over 10% in about a tenth, and at most by a factor of two.", "Spin–orbit coupling is left out.", "In r²SCAN, the added resistivity at 1e20 per cm³ changes by 4.5% without the finest mesh of wavevectors, by relaxation times.", "In the small supercell, one k-point leaves a force of up to 0.12 eV/Å in r²SCAN on the structure that was relaxed with several. So the defect feels its periodic images strongly there, and the other methods' differences from r²SCAN are less sure.", "The pure crystal's own force constants and scattering rates were calculated once beforehand, in 93 core-hours, which the runs below leave out.", "VASP prints its BRMIX warning once in a charged cell's first, rough run, since that starts from neutral atoms' density. That one is harmless."]}, "run_times": ["r²SCAN relaxation in VASP, 2 runs (64 to 216 atoms): 178 to 1,140 s each on 32 vCPUs (AMD EPYC).", "r²SCAN relaxation in VASP (64 atoms): 39 s on 16 vCPUs (AMD EPYC).", "r²SCAN force constants in VASP (64 atoms): 301 s on 16 vCPUs (AMD EPYC).", "the change in the force constants, and the supercell's stability, 4 runs: 1 to 2 s each on 4 vCPUs (AMD EPYC, Intel Xeon).", "r²SCAN force constants in VASP, 3 runs (216 atoms): 558 to 1,717 s each on 32 vCPUs (AMD EPYC, Intel Xeon).", "the T-matrix, and the Boltzmann equation in phono3py, 3 runs: 302 to 530 s each on 16 vCPUs (AMD EPYC).", "the scattering's phase shifts, for any resonances, 3 runs: 75 to 86 s each on 16 vCPUs (Intel Xeon).", "HSE06 relaxation in VASP (64 atoms): 114 s on 16 vCPUs (Intel Xeon).", "HSE06 force constants in VASP (64 atoms): 814 s on 16 vCPUs (AMD EPYC).", "PBEsol relaxation in VASP (64 atoms): 83 s on 16 vCPUs (AMD EPYC).", "PBEsol force constants in VASP (64 atoms): 213 s on 16 vCPUs (AMD EPYC)."]}